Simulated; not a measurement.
{"title": "On LaF₃(0001), SiHCl₃ hands one Cl to one La atom, and leaves with one of the surface's halogen atoms", "sort": "barrier of a ligand exchange", "process": "A model of a step in thermal atomic layer etching. Materials and reagents are varied systematically, so this pair needn't be a known or workable etch.", "equation": "F* + SiHCl₃ → Cl* + SiHFCl₂", "notation": "A star marks what is bound to the surface. Each gas is the one written molecule, though some would condense or form dimers, as those of Al and Ga do strongly.", "surface": "LaF₃(0001). The reacting atom is one of the top La atoms, chosen for its low coordination. It starts with 9 F as neighbours, of which no F is terminal. Only paths that hand the ligand to that atom were searched.", "series": [{"series": "On fluorides and fluorinated surfaces, SiHCl₃ hands one Cl to a metal atom, and leaves with one of the surface's halogen atoms", "what_changes": "the surface", "here": "LaF₃(0001)"}, {"series": "On LaF₃(0001), a reagent hands one Cl to one La atom, and leaves with one of the surface's halogen atoms", "what_changes": "the reagent", "here": "SiHCl₃"}, {"series": "On LaF₃(0001), a compound of Si hands one Cl to one La atom, and leaves with one of the surface's halogen atoms", "what_changes": "the ligands that stay", "here": "SiHCl₃"}], "method": {"slab": "The slab was cut from the crystal, at r²SCAN+rVV10's lattice, as a stoichiometric and nonpolar one whose ending the learned potential PET-MAD chose. Both its sides were relaxed in r²SCAN+rVV10 before its lowest atoms were held. For this record DFT relaxed all but the 24 held atoms of the slab's 108 (La₂₇F₈₁), in a periodic cell of 12.39 by 12.39 Å at 60° (1.33 nm²) that is 27.5 Å high.", "dft": "Plane-wave PAW DFT, with a cutoff of 570 eV (around which the plane waves fade out), the Γ point alone, Gaussian smearing of 0.02 eV and a dipole correction. Each gas is one molecule in a box, at the same cutoff. Structures were converged on r²SCAN+rVV10's own forces, to 0.03 eV/Å unless a doubt says otherwise, by our optimiser, in which a learned potential only chooses the next point. Each energy is then a single point with a search for lower electronic states, magnetic ones included. The values in HSE06-D3(BJ), rev-vdW-DF2, RPBE and ωB97M-V are such single points on r²SCAN+rVV10's structures, and not those methods' own minima or saddles. RPBE has no dispersion term, so can put a state that dispersion binds, as it does a large adsorbed molecule, far too high. The values on a finer k-mesh are single points on the same structures.", "search": "Paths were searched with the potential PET-MAD (PET-MAD-S 1.6, learned from r²SCAN without spin), with D3(BJ) added. From 48 choices of reacting atoms it relaxed 259 poses with the bonds half made, tried to climb from 36 of them to saddles, and drove the bonds from 20 other starts, and found 27 paths, repeats included. The choices were of these sorts: Si goes to a bridging F of the same La atom; Si goes to a bridging F that isn't bonded to that La atom. 5 of the lowest paths were then tried in DFT. The record gives one that runs downhill from the gas if there is one, and otherwise the lowest, preferring those without side reactions. Each saddle has a negative curvature in DFT, and was followed down on both sides. A lower path, or another reaction altogether, may exist. Where a path's products lie above its saddle, it was ranked mostly by their energy in the potential. The chosen path began with the reagent's centre already on the anion, so DFT also sought the way there, by drawing that bond apart. The potential also searched for deeper bound states, from about 30 starts in which the ligand had already passed.", "zero_point_terms": "They are harmonic, from the vibrations of 8 atoms at and around the reacting bonds, with all the others held.", "warnings": "The optimiser's points go through the program's interface for dynamics, which can warn of a trajectory's energy whenever the search jumps to an unrelated structure. A real change of electronic state at a given structure shows against its single point, and is then listed as a doubt."}, "known_errors": ["This sort missed our check against the temperatures at which chlorosilanes begin to exchange Cl for F on fluoride powders, which tests only an order. Over 14 cases, the path's highest point over the free reagent in r²SCAN+rVV10 put 16 of 22 like pairs (73%) in the measured order, where the mark was 75% and chance gives 50%. No other reagent or sort of surface was tested. Si(CH₃)₄, which doesn't react, lay above SiCl₄ on 5 of the 5 fluorides that have both values, where the mark was 5 of 6. No single step's measured barrier was found.", "A search with twice the effort and another seed led DFT to a highest saddle or a product over 0.1 eV lower in 8 of 28 repeated cases (by up to 1.19 eV), and to another sort of outcome in 3. On bare oxides alone, it found a lower one in 4 of 7. A finer k-mesh changed 14 cases' energies by 0.003 eV on average (0.4% of their mean size), and by at most 0.01.", "Molecules and crystals passed our check of the changes between like cases, against measured or tabulated enthalpies, which include the vibrations that these energies lack. r²SCAN+rVV10's mean errors, with their shares of the enthalpies' mean size, were 0.17 eV (5%) for 19 sublimations of halides, 0.10 eV (9%) for 13 gaseous dimers and adducts, 0.31 eV (33%) for 9 gas reactions that each exchange two to four F for Cl (half of it from InF₃ alone) and 0.33 eV (35%) for 4 reactions that form gaseous acetylacetonates. In the first two groups its values mostly lie above the enthalpies. On r²SCAN+rVV10's structures the four shares were 4, 8, 50 and 52% in HSE06-D3(BJ); 11, 10, 39 and 46% in rev-vdW-DF2; 43, 42, 41 and 53% in RPBE; 4, 5, 35 and 24% in ωB97M-V.", "Energies are electronic ones, extrapolated to no smearing, with no zero-point, thermal or entropy terms and no spin–orbit coupling. They hold for this slab and coverage, and the slab's size wasn't varied for this case."], "doubts": ["Some of these results are doubtful; see the notes after them."], "reacting_bonds": {"site_and_mechanism": "Si goes to a bridging F of the same La atom", "bonds_to_form": ["Cl112–La27", "Si109–F98"], "bonds_to_break": ["Si109–Cl112"], "bonds_free_to_break_or_stay": ["F98–La7", "F98–La27"]}, "outcome": "One saddle was found on the path. This path's largest rise is from the path's end to the products apart. Off this path, a larger rise is the leaving molecule's desorption (with any later settling of the surface), after the exchange, from the most strongly bound state that a separate search found.", "values": [{"quantity": "barrier", "definition": "The energy of the saddle less that of the path's start.", "eV": {"r²SCAN+rVV10": 0.22, "HSE06-D3(BJ)": 0.16, "rev-vdW-DF2": 0.17, "RPBE": 0.01, "ωB97M-V": 0.2, "r²SCAN+rVV10 on a finer k-mesh": 0.22}, "agreement": "The slab's 4 methods with dispersion span 0.06 eV, or 27% of r²SCAN+rVV10's value.", "zero_point_term_to_add_eV": {"r²SCAN+rVV10": -0.02}}, {"quantity": "saddle's energy from the gas", "definition": "The energy of the saddle less that of the reactants apart. It's negative where the saddle lies below the gas's level.", "eV": {"r²SCAN+rVV10": -0.54, "HSE06-D3(BJ)": -0.72, "rev-vdW-DF2": -0.37, "RPBE": 0.52, "ωB97M-V": -0.61, "r²SCAN+rVV10 on a finer k-mesh": -0.54}, "agreement": "The slab's 4 methods with dispersion agree on the sign, and span 0.35 eV, or 65% of r²SCAN+rVV10's value. RPBE, without dispersion, has the opposite sign to r²SCAN+rVV10.", "zero_point_term_to_add_eV": {"r²SCAN+rVV10": 0.03}}, {"quantity": "reverse barrier", "definition": "The energy of the saddle less that of the path's end.", "eV": {"r²SCAN+rVV10": 0.61, "HSE06-D3(BJ)": 0.52, "rev-vdW-DF2": 0.54, "RPBE": 0.48, "ωB97M-V": 0.64, "r²SCAN+rVV10 on a finer k-mesh": 0.61}, "agreement": "The slab's 4 methods with dispersion span 0.12 eV, or 20% of r²SCAN+rVV10's value.", "zero_point_term_to_add_eV": {"r²SCAN+rVV10": -0.01}}, {"quantity": "largest rise", "definition": "Each method's own largest rise from one state to a later one, between the reactants and the products, among the path's states that it calculated. In r²SCAN+rVV10 it's from the path's end to the products apart.", "eV": {"r²SCAN+rVV10": 0.52, "HSE06-D3(BJ)": 0.55, "rev-vdW-DF2": 0.35, "RPBE": 0.52, "ωB97M-V": 0.55, "r²SCAN+rVV10 on a finer k-mesh": 0.52}, "agreement": "The slab's 4 methods with dispersion span 0.20 eV, or 38% of r²SCAN+rVV10's value.", "zero_point_term_to_add_eV": {"r²SCAN+rVV10": -0.02}}, {"quantity": "adsorption energy", "definition": "The energy of the path's start less that of the reactants apart. It's negative where the gas binds. That state is a chemically bound adduct, with Si109–F98 formed. Only places near the reacting sites were searched.", "eV": {"r²SCAN+rVV10": -0.76, "HSE06-D3(BJ)": -0.88, "rev-vdW-DF2": -0.54, "RPBE": 0.52, "ωB97M-V": -0.81, "r²SCAN+rVV10 on a finer k-mesh": -0.76}, "agreement": "The slab's 4 methods with dispersion agree on the sign, and span 0.34 eV, or 45% of r²SCAN+rVV10's value. RPBE, without dispersion, has the opposite sign to r²SCAN+rVV10.", "zero_point_term_to_add_eV": {"r²SCAN+rVV10": 0.05}}, {"quantity": "reaction energy", "definition": "The energy of the products apart less that of the reactants apart. It's negative where the step releases energy. The surface after was relaxed from this path's end, and may not be in its lowest form.", "eV": {"r²SCAN+rVV10": -0.63, "HSE06-D3(BJ)": -0.68, "rev-vdW-DF2": -0.55, "RPBE": -0.38, "ωB97M-V": -0.7, "r²SCAN+rVV10 on a finer k-mesh": -0.63}, "agreement": "The slab's 4 methods with dispersion agree on the sign, and span 0.15 eV, or 24% of r²SCAN+rVV10's value. RPBE, without dispersion, has the same sign as r²SCAN+rVV10.", "zero_point_term_to_add_eV": {"r²SCAN+rVV10": 0.02}}, {"quantity": "reaction energy before anything leaves", "definition": "The energy of the path's end less that of the reactants apart.", "eV": {"r²SCAN+rVV10": -1.15, "HSE06-D3(BJ)": -1.23, "rev-vdW-DF2": -0.91, "RPBE": 0.05, "ωB97M-V": -1.25, "r²SCAN+rVV10 on a finer k-mesh": -1.15}, "agreement": "The slab's 4 methods with dispersion agree on the sign, and span 0.34 eV, or 30% of r²SCAN+rVV10's value. RPBE, without dispersion, has the opposite sign to r²SCAN+rVV10.", "zero_point_term_to_add_eV": {"r²SCAN+rVV10": 0.04}}, {"quantity": "desorption energy of what leaves", "definition": "The energy of the products apart less that of the path's end. It includes the surface's relaxation afterwards, and no barrier to it was searched for.", "eV": {"r²SCAN+rVV10": 0.52, "HSE06-D3(BJ)": 0.55, "rev-vdW-DF2": 0.35, "RPBE": -0.43, "ωB97M-V": 0.55, "r²SCAN+rVV10 on a finer k-mesh": 0.52}, "agreement": "The slab's 4 methods with dispersion agree on the sign, and span 0.20 eV, or 38% of r²SCAN+rVV10's value. RPBE, without dispersion, has the opposite sign to r²SCAN+rVV10.", "zero_point_term_to_add_eV": {"r²SCAN+rVV10": -0.02}}, {"quantity": "energy of the deepest bound state that a separate search found", "definition": "From the reactants apart. The potential proposed it, and DFT relaxed it. The way into it wasn't calculated. In it the exchange is done, and the molecule that is to leave is still adsorbed. It has the bonds La5–Cl112 3.29, La7–F98 2.71, La7–Cl113 3.08, La19–Cl113 3.09, La27–Cl113 2.91, F98–Si109 1.60, Si109–H110 1.46, Si109–Cl111 2.03 and Si109–Cl112 2.05 Å.", "eV": {"r²SCAN+rVV10": -1.37, "HSE06-D3(BJ)": -1.46, "rev-vdW-DF2": -1.12, "RPBE": -0.19, "ωB97M-V": -1.45, "r²SCAN+rVV10 on a finer k-mesh": -1.37}, "agreement": "The slab's 4 methods with dispersion agree on the sign, and span 0.34 eV, or 25% of r²SCAN+rVV10's value. RPBE, without dispersion, has the same sign as r²SCAN+rVV10."}, {"quantity": "rise from that state", "definition": "The energy of the leaving gas and the surface after the step, less that state's. It is the leaving molecule's desorption (with any later settling of the surface), after the exchange, from the most strongly bound state that a separate search found. It matters only if the molecule reaches that state. The other values count from the path's own states.", "eV": {"r²SCAN+rVV10": 0.74, "HSE06-D3(BJ)": 0.78, "rev-vdW-DF2": 0.56, "RPBE": -0.19, "ωB97M-V": 0.76, "r²SCAN+rVV10 on a finer k-mesh": 0.74}, "agreement": "The slab's 4 methods with dispersion span 0.22 eV, or 30% of r²SCAN+rVV10's value. RPBE, without dispersion, has the opposite sign to r²SCAN+rVV10."}], "rate_constants": {"about": "log₁₀ of rates in s⁻¹ over one saddle at one site, by harmonic transition-state theory. Each takes its method's energies, and r²SCAN+rVV10's quantum vibrations of the atoms that the zero-point terms cover, with those under 50 cm⁻¹ raised to that. The spread is that of the methods with dispersion. It isn't the whole error, since tunnelling, other paths, anharmonic motion and the other atoms' entropy are left out. None is given where a barrier is too low for the theory, or from a molecule that the method binds by under 3kT. They haven't been checked against measurements, and aren't rates of growth or etching.", "tables": [{"of": "From the gas over the saddle. It's for a free site and an ideal gas at 1 Torr, and holds while adsorbed molecules mostly desorb again. None is given where they would mostly fill the site.", "rates": [{"celsius": 150, "log10_per_second": {"r²SCAN+rVV10": null, "HSE06-D3(BJ)": null, "rev-vdW-DF2": 4.1, "RPBE": -6.5, "ωB97M-V": null}}, {"celsius": 250, "log10_per_second": {"r²SCAN+rVV10": null, "HSE06-D3(BJ)": null, "rev-vdW-DF2": 3.5, "RPBE": -5.1, "ωB97M-V": null}}, {"celsius": 350, "log10_per_second": {"r²SCAN+rVV10": 4.4, "HSE06-D3(BJ)": null, "rev-vdW-DF2": 3.1, "RPBE": -4.1, "ωB97M-V": null}}]}, {"of": "From the path's start over the saddle. The molecule can desorb instead, so this doesn't rank gases by how readily they react. Another stretch of the step rises by more than this barrier, so the whole step can be slower.", "rates": [{"celsius": 150, "log10_per_second": {"r²SCAN+rVV10": 10.1, "HSE06-D3(BJ)": 10.9, "rev-vdW-DF2": 10.7, "RPBE": null, "ωB97M-V": 10.4}, "spread_in_decades": 0.8}, {"celsius": 250, "log10_per_second": {"r²SCAN+rVV10": 10.6, "HSE06-D3(BJ)": 11.2, "rev-vdW-DF2": 11.1, "RPBE": null, "ωB97M-V": 10.8}, "spread_in_decades": 0.6}, {"celsius": 350, "log10_per_second": {"r²SCAN+rVV10": 11.0, "HSE06-D3(BJ)": 11.5, "rev-vdW-DF2": 11.4, "RPBE": null, "ωB97M-V": 11.1}, "spread_in_decades": 0.5}]}, {"of": "Backwards from the path's end over the saddle. The molecule can desorb instead, so this doesn't rank gases by how readily they react.", "rates": [{"celsius": 150, "log10_per_second": {"r²SCAN+rVV10": 4.8, "HSE06-D3(BJ)": 6.0, "rev-vdW-DF2": 5.7, "RPBE": null, "ωB97M-V": 4.4}, "spread_in_decades": 1.6}, {"celsius": 250, "log10_per_second": {"r²SCAN+rVV10": 6.2, "HSE06-D3(BJ)": 7.1, "rev-vdW-DF2": 6.9, "RPBE": null, "ωB97M-V": 5.9}, "spread_in_decades": 1.2}, {"celsius": 350, "log10_per_second": {"r²SCAN+rVV10": 7.1, "HSE06-D3(BJ)": 7.9, "rev-vdW-DF2": 7.7, "RPBE": null, "ωB97M-V": 6.9}, "spread_in_decades": 1.0}]}]}, "notes": ["The bond Si109–F98 is already made at the path's start, so the reagent is chemically bound there. Any barrier on the way into that adduct is unknown."], "states": {"about": "All of these are r²SCAN+rVV10's, unless a key names another method. An atom's number is its place in the cell, and a bonded neighbour is any atom within about 1.3 times the sum of the covalent radii, which at a saddle can be a mere contact. Energies count from the surface before the step, with any arriving gas far away. An imaginary wavenumber is from DFT's curvature along a direction that the optimiser's model gave, so its size is a lower limit. Stiff vibrations are the harmonic ones above 1300 cm⁻¹, of the atoms around the reacting bonds alone. A slab's gap and edges are those of the whole thin slab at its k-points, surface states and underside included, so they aren't the material's own. Where a molecule has no bound empty level, its LUMO is a state of its box. The dipole is the whole cell's, and is positive where its positive end is on top.", "in_order": [{"state": "the surface before the step", "is": "a minimum", "lengths_Å": {"F98–La7": 2.42, "F98–La27": 2.37}, "bonded_neighbours_Å": {"La7": "9 F at 2.37 to 2.97", "La27": "9 F at 2.37 to 2.97", "F98": "La27 2.37, La7 2.42"}, "bader_charges_e": {"La7": 2.39, "La27": 2.39, "F98": -0.79}, "gap_eV": {"r²SCAN+rVV10": 6.93, "HSE06-D3(BJ)": 9.03}, "band_edges_from_the_vacuum_eV": {"r²SCAN+rVV10": {"highest_filled": -8.97, "lowest_empty": -2.04}, "HSE06-D3(BJ)": {"highest_filled": -10.03, "lowest_empty": -1.0}}, "dipole_e_Å": 0.01}, {"state": "the arriving gas", "is": "a molecule of SiHCl₃", "lengths_Å": {"Si109–Cl112": 2.03}, "stiff_vibrations_per_cm": [2304], "bonded_neighbours_Å": {"Si109": "H110 1.47, Cl113 2.03, Cl111 2.03, Cl112 2.03", "Cl112": "Si109 2.03"}, "bader_charges_e": {"Si109": 2.97, "Cl112": -0.77}, "homo_lumo_gap_eV": {"r²SCAN+rVV10": 7.45, "HSE06-D3(BJ)": 8.21}}, {"state": "the path's start", "is": "a minimum", "energy_eV": -0.76, "lengths_Å": {"Cl112–La27": 3.07, "Si109–F98": 1.74, "Si109–Cl112": 2.15, "F98–La7": 3.05, "F98–La27": 2.62}, "stiff_vibrations_per_cm": [2232], "bonded_neighbours_Å": {"La7": "10 F at 2.36 to 3.05, Cl113 3.16", "La27": "8 F at 2.38 to 2.62, Cl112 3.07", "F98": "Si109 1.74, La27 2.62, La19 3.01, La7 3.05", "Si109": "H110 1.47, F98 1.74, Cl111 2.11, Cl113 2.11, Cl112 2.15", "Cl112": "Si109 2.15, La27 3.07"}, "bader_charges_e": {"La7": 2.38, "La27": 2.38, "F98": -0.89, "Si109": 3.02, "Cl112": -0.75, "sum over the atoms from the gas": 0.09}, "gap_eV": {"r²SCAN+rVV10": 5.28, "HSE06-D3(BJ)": 7.13}, "dipole_e_Å": -0.22, "other_bonds_since_the_reactants": "La5–F93, La7–F91, La7–Cl113, La14–F96, La15–F99, La16–F92 and La19–Cl111 formed, and La14–F92 and La27–F99 parted"}, {"state": "the saddle", "is": "a saddle", "energy_eV": -0.54, "lengths_Å": {"Cl112–La27": 2.87, "Si109–F98": 1.64, "Si109–Cl112": 2.47, "F98–La7": 2.6, "F98–La27": 3.17}, "angles_deg": {"Si109–Cl112–La27": 104, "F98–La27–Cl112": 53, "Cl112–Si109–F98": 80, "La7–F98–Si109": 144, "La27–F98–Si109": 118}, "imaginary_wavenumber_per_cm": 40, "stiff_vibrations_per_cm": [2325], "bonded_neighbours_Å": {"La7": "10 F at 2.35 to 3.01", "La27": "F86 2.41, F85 2.43, F75 2.43, F87 2.46, F83 2.48, F84 2.48, F65 2.54, Cl112 2.87", "F98": "Si109 1.64, La7 2.60", "Si109": "H110 1.46, F98 1.64, Cl111 2.07, Cl113 2.11, Cl112 2.47", "Cl112": "Si109 2.47, La27 2.87"}, "bader_charges_e": {"La7": 2.4, "La27": 2.37, "F98": -0.89, "Si109": 3.01, "Cl112": -0.72}, "gap_eV": {"r²SCAN+rVV10": 5.17, "HSE06-D3(BJ)": 6.9}, "dipole_e_Å": -0.32, "other_bonds_since_the_reactants": "La5–F93, La7–F91, La14–F96, La15–F99, La16–F92 and La19–Cl111 formed, and La14–F92 and La27–F99 parted"}, {"state": "the path's end", "is": "a minimum", "energy_eV": -1.15, "lengths_Å": {"Cl112–La27": 2.85, "Si109–F98": 1.59, "Si109–Cl112": 4.73, "F98–La7": 2.85, "F98–La27": 5.5}, "stiff_vibrations_per_cm": [2323], "bonded_neighbours_Å": {"La7": "10 F at 2.36 to 2.94", "La27": "8 F at 2.39 to 2.79, Cl112 2.85", "F98": "Si109 1.59, La7 2.85", "Si109": "H110 1.46, F98 1.59, Cl113 2.03, Cl111 2.04", "Cl112": "La27 2.85, La19 3.02"}, "bader_charges_e": {"La7": 2.4, "La27": 2.36, "F98": -0.87, "Si109": 3.08, "Cl112": -0.75}, "gap_eV": {"r²SCAN+rVV10": 5.58, "HSE06-D3(BJ)": 7.16}, "dipole_e_Å": 0.21, "other_bonds_since_the_reactants": "La3–F94, La3–Cl111, La5–F93, La7–F91, La14–F96, La15–F99, La16–F92, La19–Cl112 and 1 more formed, and La14–F92 and La27–F99 parted"}, {"state": "the surface after the step", "is": "a minimum", "lengths_Å": {"Cl112–La27": 2.92}, "bonded_neighbours_Å": {"La7": "8 F at 2.42 to 2.52, Cl112 3.12", "La27": "8 F at 2.42 to 2.76, Cl112 2.92", "Cl112": "La27 2.92, La19 3.09, La7 3.12"}, "bader_charges_e": {"La7": 2.38, "La27": 2.37, "Cl112": -0.75}, "gap_eV": {"r²SCAN+rVV10": 5.95, "HSE06-D3(BJ)": 7.7}, "band_edges_from_the_vacuum_eV": {"r²SCAN+rVV10": {"highest_filled": -8.12, "lowest_empty": -2.17}, "HSE06-D3(BJ)": {"highest_filled": -8.77, "lowest_empty": -1.07}}, "dipole_e_Å": -0.06, "other_bonds_since_the_reactants": "La3–F94, La5–F93, La7–F91, La7–Cl112, La14–F96, La15–F99, La16–F92, La19–Cl112 and 2 more formed, and La3–F91, La5–F97, La15–F93 and La22–F96 parted"}, {"state": "the leaving gas", "is": "a molecule of SiHCl₂F", "lengths_Å": {"Si109–F98": 1.58}, "stiff_vibrations_per_cm": [2316], "bonded_neighbours_Å": {"F98": "Si109 1.58", "Si109": "H110 1.46, F98 1.58, Cl111 2.02, Cl113 2.02"}, "bader_charges_e": {"F98": -0.86, "Si109": 3.08}, "homo_lumo_gap_eV": {"r²SCAN+rVV10": 8.06, "HSE06-D3(BJ)": 8.74}}]}, "structures": {"about": "Positions in Å of the reacting groups and the atoms that hold them, with the vacuum along +z. The minima and saddles are r²SCAN+rVV10's. The slab is periodic in its plane, so two bonded atoms may be printed a cell apart.", "the path's start": "La3 10.18 -1.12 14.42; La7 6.22 -1.38 14.56; La19 8.41 2.42 14.56; La27 4.21 2.34 14.43; F98 6.03 1.30 16.00; Si109 5.99 1.31 17.74; H110 5.88 1.37 19.21; Cl111 7.85 2.31 17.68; Cl112 4.14 2.38 17.50; Cl113 6.02 -0.80 17.66", "the saddle": "La3 10.16 -1.11 14.42; La7 6.22 -1.36 14.53; La19 8.44 2.47 14.53; La27 4.17 2.32 14.49; F98 5.67 0.32 16.44; Si109 6.18 0.88 17.89; H110 5.42 0.87 19.14; Cl111 7.68 2.28 17.64; Cl112 4.51 2.60 17.33; Cl113 7.34 -0.84 18.25", "the path's end": "La3 10.21 -1.16 14.45; La7 6.21 -1.35 14.52; La19 8.33 2.35 14.53; La27 4.22 2.45 14.45; F98 6.82 -1.47 17.30; Si109 7.88 -2.25 18.18; H110 7.58 -1.93 19.57; Cl111 9.77 -1.58 17.80; Cl112 6.10 1.78 16.48; Cl113 7.71 -4.27 17.97", "the deeper bound state": "La5 8.38 -4.78 14.44; La7 6.16 -1.17 14.50; La19 8.32 2.31 14.51; La27 3.98 2.43 14.49; F33 8.11 -2.20 13.32; F39 5.94 -1.24 12.07; F55 3.99 -2.64 13.30; F60 6.20 -3.62 14.69; F65 6.63 1.00 13.31; F66 8.36 -0.13 15.05; F75 4.29 2.12 12.09; F83 3.68 4.43 13.16; F84 1.89 1.52 13.27; F85 4.22 0.10 13.83; F86 1.94 3.60 15.14; F87 6.17 3.58 14.13; F92 4.21 -1.76 15.71; F97 10.48 -5.71 15.54; F98 6.82 -1.88 17.03; F99 2.54 0.91 15.70; Si109 7.71 -2.72 18.06; H110 9.09 -2.24 18.14; Cl111 6.81 -2.44 19.85; Cl112 7.53 -4.71 17.62; Cl113 5.99 1.33 16.29"}, "notes_on_the_results": {"doubts": ["By the path's start, La5–F93 and La14–F96 formed too. The equation doesn't show that, and the energies include it.", "By the surface after the step, La3–F94 formed too. The equation doesn't show that, and the energies include it.", "At the path's start F92 has already moved 1.2 Å, and bonded to a new metal atom. That move's saddle wasn't sought, and may be the higher one.", "The scan of the way into the adduct rose to about the highest given state's energy or above, and the way in from beyond its end wasn't calculated. So a higher saddle further out isn't ruled out."]}, "run_times": ["search for a molecule's low forms with the learned potential OrbMol-v2, 2 runs (5 atoms): 15 to 16 s each on 8 vCPUs (AMD EPYC).", "search for the step's paths with the learned potential PET-MAD and D3(BJ) (113 atoms): 6,043 s on 16 vCPUs (Intel Xeon).", "r²SCAN+rVV10 relaxation, with the learned potential PET-MAD choosing the steps, 12 runs (108 to 113 atoms): 36 to 183 s each on 16 vCPUs (AMD EPYC, AMD EPYC 9755, Intel Xeon).", "r²SCAN+rVV10 single point, with a search for lower electronic states, 19 runs (108 to 113 atoms): 63 to 386 s each on 16 vCPUs (AMD EPYC, AMD EPYC 9755, Intel Xeon, Intel Xeon 6975P-C, Intel Xeon Platinum 8488C).", "r²SCAN+rVV10 relaxation of a molecule in the DFT code, with the learned potential PET-MAD choosing the steps, 3 runs (5 atoms): 21 to 29 s each on 8 vCPUs (AMD EPYC, AMD EPYC 9755, Intel Xeon).", "r²SCAN+rVV10 single point of a molecule in the DFT code, with a search for lower electronic states, 9 runs (5 atoms): 17 to 75 s each on 8 vCPUs (AMD EPYC, AMD EPYC 9755).", "r²SCAN+rVV10 search for saddles and their ends in the DFT code, with the learned potential PET-MAD choosing the steps, 2 runs (113 atoms): 360 to 1,257 s each on 16 vCPUs (AMD EPYC).", "rev-vdW-DF2 single point of a molecule in the DFT code, with a search for lower electronic states, 4 runs (5 atoms): 22 to 59 s each on 8 vCPUs (AMD EPYC, Intel Xeon).", "RPBE single point of a molecule in the DFT code, with a search for lower electronic states, 4 runs (5 atoms): 13 to 65 s each on 8 vCPUs (AMD EPYC 9755, Intel Xeon).", "HSE06-D3(BJ) single point of a molecule in the DFT code, with a search for lower electronic states, 4 runs (5 atoms): 26 to 151 s each on 8 vCPUs (AMD EPYC, Intel Xeon).", "ωB97M-V single point of a molecule in the DFT code, with a search for lower electronic states, 3 runs (5 atoms): 85 to 228 s each on 8 vCPUs (AMD EPYC, Intel Xeon).", "rev-vdW-DF2 single point, with a search for lower electronic states, 4 runs (108 to 113 atoms): 46 to 102 s each on 16 vCPUs (AMD EPYC, AMD EPYC 9755).", "RPBE single point, with a search for lower electronic states, 4 runs (108 to 113 atoms): 44 to 88 s each on 16 vCPUs (AMD EPYC, AMD EPYC 9755).", "HSE06-D3(BJ) single point, with a search for lower electronic states, 2 runs (108 atoms): 15 to 19 s each on one H200.", "ωB97M-V single point, with a search for lower electronic states, 3 runs (108 atoms): 28 to 39 s each on one H200.", "rev-vdW-DF2 single points on 4 structures in the DFT code, with a search for lower electronic states (113 atoms): 220 s on 16 vCPUs (AMD EPYC).", "RPBE single points on 4 structures in the DFT code, with a search for lower electronic states (113 atoms): 264 s on 16 vCPUs (Intel Xeon).", "HSE06-D3(BJ) single points on 4 structures in the DFT code, with a search for lower electronic states (113 atoms): 78 s on one H100.", "ωB97M-V single points on 4 structures in the DFT code, with a search for lower electronic states (113 atoms): 149 s on one H100.", "r²SCAN+rVV10 single points on 4 structures in the DFT code, with a search for lower electronic states (113 atoms): 1,432 s on 16 vCPUs (Intel Xeon 6975P-C).", "r²SCAN+rVV10 force constants by finite differences in the DFT code, 5 runs (108 to 113 atoms): 241 to 1,537 s each on 16 vCPUs (AMD EPYC 9755, Intel Xeon, Intel Xeon 6975P-C, Intel Xeon Platinum 8488C).", "r²SCAN+rVV10 force constants by finite differences in the DFT code, 2 runs (5 atoms): 143 to 190 s each on 8 vCPUs (AMD EPYC 9755, Intel Xeon).", "search for bound states with the learned potential PET-MAD and D3(BJ) (113 atoms): 292 s on 16 vCPUs (Intel Xeon).", "HSE06-D3(BJ) single point, with a search for lower electronic states, 2 runs (108 to 113 atoms): 15 to 25 s each on one H100.", "ωB97M-V single point, with a search for lower electronic states (113 atoms): 43 s on one H100.", "search for low forms with the learned potential PET-MAD and D3(BJ) (108 atoms): 1,321 s on 16 vCPUs (AMD EPYC).", "r²SCAN+rVV10 relaxation of a molecule in the DFT code, with the learned potential OrbMol-v2 choosing the steps, 2 runs (5 atoms): 25 to 83 s each on 16 vCPUs (AMD EPYC, Intel Xeon).", "a run of the DFT code that needed more memory (5 atoms): 119 s on 8 vCPUs (Intel Xeon).", "ωB97M-V single point of a molecule in the DFT code, with a search for lower electronic states (5 atoms): 19 s on one H100."]}